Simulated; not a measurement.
{"formula": "Li4CrO(PO4)2", "space_group": "P-1", "property": "magnetic ground state among collinear orders", "method": {"name": "r²SCAN+U (U = 1 eV on Cr)", "program": "dft", "known_error": "On oxides and halides with a U in our tests, it told rightly whether a magnet has a net moment or is an antiferromagnet in 158 of 184, missed measured ordered moments by 0.3 μB on average, and gave an order to 10 of 11 that really have none. Its competing phases and elements may have used any of our builds. Put on one zero, their energies agreed within 0.13 meV per atom in nine of ten, but about one magnetic run in fifty ended in another state."}, "notes": ["The moments are spins alone, and a site's is that within a sphere whose radius is about 0.4 of its atom's shortest bond.", "A label such as Cr1 counts that element's sites, in the structure's order.", "With a U, an order of the d orbitals can distort a crystal far more than it really does."], "caution": "Some of these results are doubtful; see the notes after them.", "values": {"magnetic_order": "ferromagnetic", "kind_of_order_is_decided_in_this_method": false, "net_moment_μB_per_formula_unit": 2.0, "magnetisation_T": 0.14, "site_moments_μB": {"Cr1": 1.67, "Cr2": 1.74, "O5": -0.19}, "list_of_orders": [{"order": "parallel spins", "energy_meV_per_magnetic_atom": 0}, {"order": "spins opposed in none of the Cr1–Cr2 pairs at 3.34 Å, none of the Cr1–Cr1 pairs at 6.95 Å and all of the Cr1–Cr2 pairs at 7.11 Å", "energy_meV_per_magnetic_atom": 0.0}, {"order": "spins opposed in none of the Cr1–Cr2 pairs at 3.34 Å, all of the Cr1–Cr1 pairs at 6.95 Å and none of the Cr1–Cr2 pairs at 7.11 Å", "energy_meV_per_magnetic_atom": 0.0}, {"order": "spins opposed in all of the Cr1–Cr2 pairs at 3.34 Å, none of the Cr1–Cr1 pairs at 6.95 Å and none of the Cr1–Cr2 pairs at 7.11 Å", "energy_meV_per_magnetic_atom": 152}]}, "structure": {"cell": {"a": 6.681, "b": 6.951, "c": 7.852, "alpha": 89.53, "beta": 64.87, "gamma": 89.99}, "sites": [["Li", "1a", 0, 0, 0], ["Li", "1d", 0.5, 0, 0], ["Li", "2i", 0.1064, 0.7334, 0.3024], ["Li", "2i", 0.2442, 0.4917, 0.4974], ["Li", "2i", 0.369, 0.8028, 0.7535], ["Cr", "1c", 0, 0.5, 0], ["Cr", "1e", 0.5, 0.5, 0], ["P", "2i", 0.1264, 0.2027, 0.2465], ["P", "2i", 0.3979, 0.2586, 0.7036], ["O", "2i", 0.0112, 0.7412, 0.8669], ["O", "2i", 0.0354, 0.3142, 0.4298], ["O", "2i", 0.1271, 0.9859, 0.2465], ["O", "2i", 0.1796, 0.3798, 0.7602], ["O", "2i", 0.237, 0.5822, 0.0254], ["O", "2i", 0.3448, 0.0674, 0.809], ["O", "2i", 0.3769, 0.2596, 0.1316], ["O", "2i", 0.4363, 0.6231, 0.2431], ["O", "2i", 0.499, 0.2615, 0.4915]], "relaxed_in": "r²SCAN+U (U = 1 eV on Cr)", "starting_structure": "a calculated one from the Materials Project"}, "ground_state": {"method": "r²SCAN+U", "program": "dft", "energy_above_hull_meV_per_atom": 38}, "notes_on_the_results": {"notes": ["By their coarse meshes of k-points, the list's energies can be several meV off.", "The crystal's relaxation began in space group C2/m with 32 atoms in the primitive cell, and didn't keep that symmetry.", "The magnetic order is undecided, since the lowest states are too close to rank with confidence. One of them has opposed spins and no net moment, and the values are for another. The pairs that O bridges at over 140° are Cr–O–Cr at 3.34 Å (140°).", "This is the lowest state found from 20 collinear starts. The list's distances and energies, per Cr, are from rougher runs with fewer k-points, on the structure relaxed from parallel spins. With the full k-points, and relaxed only where that promised a gain, the best other state lies within 0.1 meV per Cr of it. The list leaves out further states, from +0.1 up.", "The electrons with a U may settle in several states, and this is the lowest that a search found in this cell. The orbitals with a U have less symmetry than the starting structure, and the atoms were free to follow.", "In our tests on oxides of tetravalent or pentavalent Cr, so narrow a gap in r²SCAN with a U was typically a quarter of HSE06's. So it may be several times too narrow, though the only one that we could set against measurement was too wide."]}}